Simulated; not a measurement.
{"formula": "NaI", "space_group": "Fm-3m", "property": "Raman spectrum", "method": {"name": "harmonic modes at Γ, from force constants by displacements in r²SCAN+rVV10, and Born charges by perturbation theory in r²SCAN", "program": "The DFT code, with our own scripts for the modes and their symmetries", "known_error": "In our tests on 40 insulators, half of 110 measured Raman lines were met within 1.4%, and nine in ten within 7%."}, "notes": ["The values leave out spin–orbit coupling.", "The remaining notes are on the crystal's structure and ground state.", "The gap of a halide in r²SCAN+rVV10 is typically 25 to 35% too narrow, by our tests.", "With spin–orbit coupling a gap in r²SCAN+rVV10 is usually too narrow, so it needn't be nearer the real one than the gap without."], "structure": {"cell": {"a": 6.396}, "sites": [["Na", "4a", 0, 0, 0], ["I", "4b", 0.5, 0.5, 0.5]], "relaxed_in": "r²SCAN+rVV10", "starting_structure": "a measured one from the Crystallography Open Database"}, "values": {"lines_allowed_by_symmetry": 0, "strongest_line_cm-1": null, "strongest_line_percent_of_area": null, "strongest_line_efficiency_1e-9_per_cm_per_sr": 0, "total_efficiency_1e-9_per_cm_per_sr": 0, "lines": [], "optical_modes_by_where_symmetry_allows_them": {"infrared": "T1u"}, "mean_electronic_permittivity": 3.21}, "measured": ["The measured highest infrared-active phonon that isn't an LO mode is 115 cm⁻¹, at room temperature, by far-infrared transmission, on a film (Fuller, thesis, 1965).", "A measured frequency includes anharmonicity, which a harmonic one leaves out, and a mode that the measurement doesn't see can lie higher.", "Measured: electronic permittivity 3.01 (293 K).", "Measured: electronic permittivity 3.03 (NaCl type, infrared reflectivity oscillator fit).", "Measured: electronic permittivity 2.91 (NaCl type)."], "ground_state": {"method": "r²SCAN+rVV10", "program": "dft", "energy_above_hull_meV_per_atom": 0, "magnetic_order": "none"}, "notes_on_the_results": {"notes": ["There is no first-order Raman line. Weaker scattering by pairs of phonons isn't calculated.", "A separate calculation of its harmonic spectrum, by frozen waves, found no imaginary mode at its own wavevectors."]}, "run_times": {"this_property": ["r²SCAN+rVV10 finite-difference Γ-point phonons with their ground state (2 atoms, 5×5×5 k-mesh): 8 s on 4 vCPUs (AMD EPYC).", "r²SCAN DFPT permittivity and Born charges with their ground state (2 atoms, 5×5×5 k-mesh, further k-points of its own for the field's response): 8 s on 4 vCPUs (AMD EPYC).", "Together these used 64 vCPU-seconds."]}}